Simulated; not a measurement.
{"subject": "Diffusion of one Na adatom on Mo(110)", "series": ["Adatoms on Mo(110), in which the adatom changes", "Na adatoms on metals' bcc (110) faces, in which the substrate's metal changes"], "substrate": "The cell has Mo₆₄ and one adatom, in 10.89 × 10.89 Å at 109°, and is 22.2 Å high. It was cut from the bcc crystal (a = 3.143 Å in r²SCAN+rVV10), with close-packed rows along x, and its lowest 32 atoms are held. The clean slab was relaxed in each semilocal method, also from one random shake, which found nothing lower by over 0.02 eV. No other reconstruction was tried, whatever the real face does.", "method": {"r²SCAN+rVV10": "Plane-wave PAW in the DFT code, with a cutoff of 450 eV (the middle of a smooth one), 3 × 3 k-points centred on Γ, Gaussian smearing of 0.15 eV extrapolated to zero, and a dipole correction. Sites and saddles were run without spin, unless a test of each found a lower magnetic state. Each site and saddle is converged to 0.03 eV/Å on DFT's own forces, and each saddle's DFT curvature along its path is negative or nearly zero, unless a doubt says otherwise. Forces had an SCF tolerance of 1e-6 eV an atom, which is looser than the default. Each energy had the default, and the program's search for lower electronic states.", "PBEsol": "Converged in the same way at its own lattice constant (-0.4%), with a cutoff of 420 eV. Its points began at r²SCAN+rVV10's, and it had no search of its own for other sites or paths.", "RPBE": "Converged in the same way at its own lattice constant (+1.0%), with a cutoff of 420 eV. Its points began at r²SCAN+rVV10's, and it had no search of its own for other sites or paths.", "search": "The learned potential PET-MAD-S v1.6.0 and then PET-OMAD-S v1.0.0, corrected to this case's 21 r²SCAN+rVV10 points, proposed the structures. From 6 unlike places it found 1 site and traced 2 paths between sites, and 4 exchanges with one surface atom, of which DFT followed the lowest if it came within about 0.6 eV of the hops. Every energy here is DFT's, but which sites a saddle joins, and the stability of each point in other directions, rest on that corrected potential. An exchange that DFT didn't follow can still end far below the adatom's lowest site.", "left_out": "The energies have no zero-point or thermal part, and no spin–orbit coupling. The cell is neutral, and the surface has no defects but those named."}, "known_errors": ["Against 87 measured barriers on flat faces, mostly of metals, r²SCAN+rVV10's median error is 26% (0.08 eV), more often too high than too low, which misses our mark of 20%. Between cases that share an adatom or a substrate and differ by over 0.1 eV, it has the right order in 169 of 186 pairs, with a mean error of 47% of the mean difference. The measurements have errors too, and those of different laboratories sometimes differ severalfold. On the 67 that all three have, the median errors are 25% in r²SCAN+rVV10, 26% in PBEsol and 19% in RPBE.", "Against 26 measured adsorption energies of metal atoms, nearly all on metals, r²SCAN+rVV10's median error is 26% (0.53 eV; always guessing the measured median gives 15%), and it binds too strongly in 21. That misses our mark of 10%.", "A harder search from other starts, begun on another potential, was made for 24 random cases of this sort. It changed none of 31 barriers by over 0.03 eV, and 2 more had a value in only one of the searches. Rearranged structures are only met by chance, and it met one over 0.1 eV below the usual search's lowest in 1 of those cases. In one its lowest site was 1.6 eV (20%) higher.", "In 15 random cases on flat metals, two more layers with a finer k-mesh and more vacuum changed barriers by a mean of 0.01 eV (2% of their mean size) and at most 0.03 eV, and adsorption energies by a mean of 0.04 eV (1% or less of their mean size) and at most 0.14 eV. In 1 case the larger cell gave no barrier. In one more the two cells' lowest sites were unlike structures, 2.8 eV apart.", "In 11 random cases on flat metals, a wider cell changed barriers by a mean of 0.01 eV (3% of their mean size) and at most 0.07 eV, and adsorption energies by a mean of 0.04 eV (1% of their mean size) and at most 0.11 eV. In one more the two cells' lowest sites were unlike structures, 1.1 eV apart."], "meanings": "An adsorption energy is from the clean slab and the free atom, and is negative where the atom binds. A barrier for hopping is the highest saddle on the lowest route that was found from the adatom's lowest site to a copy of it, less that site's energy. A structure counts as rearranged, and not as a site, if an atom of the slab has left its place, or if the adatom lies over 2 Å below where it would touch the slab from above (by covalent radii).", "energies_eV": {"barrier for hopping, in the easiest direction": {"r²SCAN+rVV10": 0.034, "PBEsol": 0.041, "RPBE": 0.038}, "adsorption energy": {"r²SCAN+rVV10": -2.248, "PBEsol": -2.176, "RPBE": -1.843}}, "agreement_between_methods": ["The barrier for hopping spans 0.007 eV among these 3 methods, or 19% of their mean size.", "The adsorption energy spans 0.405 eV among these 3 methods, or 19% of their mean size.", "They agree on the sign of each energy that more than one of them gives."], "rates_per_second": {"about": "At 25, 100, 250 and 400 °C, for crossing one copy of that saddle from the site that its barrier counts from, by transition-state theory with no tunnelling or recrossing. Every method takes r²SCAN+rVV10's prefactors, which treat the adatom alone, on a held slab, as a quantum harmonic oscillator. The prefactors haven't been checked against measurements, and an error of 0.1 eV in a barrier changes a rate 49-fold at 25 °C and 5.6-fold at 400 °C.", "hopping, in the easiest direction": {"prefactor": "1.2e12, 1.2e12, 1.2e12, 1.2e12 (from vibrations of 0.9, 1.5 and 4.9 THz at the site, and 1.2 and 4.9 THz across the saddle)", "note": "The barrier is under 3 kT from 25 °C in r²SCAN+rVV10, PBEsol and RPBE. The motion is then no longer by separate hops, and the rate is only a scale.", "r²SCAN+rVV10": "3.1e11, 4.1e11, 5.5e11, 6.5e11", "PBEsol": "2.4e11, 3.3e11, 4.7e11, 5.8e11", "RPBE": "2.7e11, 3.6e11, 5.0e11, 6.1e11", "fastest_over_slowest": "1.3, 1.2, 1.2, 1.1"}}, "routes_in_r²SCAN+rVV10": {"barrier for hopping, in the easiest direction": "Routes of this height span the whole plane. On the corrected potential one of them has 1 move, of 2.7 Å, and advances by (-0.9, 2.6) Å."}, "sites_and_saddles_in_r²SCAN+rVV10": {"lowest site": {"place": "a long bridge (the lattice's own site)", "nearest_neighbours_A": "2 Mo at 3.20, 1 Mo at 3.54, 1 Mo at 3.55", "height_over_the_clean_slab's_outermost_atom_A": 2.78, "most_displaced_atom_of_the_slab": "Mo, by 0.01 Å", "adatom's_Bader_charge_e": 0.81, "adatom's_Hirshfeld_moment_muB": 0.0, "change_in_the_work_function_eV": -1.13, "atoms_around_the_adatom_A": "Na 0.00 0.00 0.00; Mo 0.90 1.28 -2.79; Mo -0.91 -1.28 -2.79; Mo -1.81 1.28 -2.77; Mo 1.81 -1.28 -2.77; Mo 0.00 3.84 -2.77; Mo 3.62 1.27 -2.77; Mo -3.62 -1.28 -2.77; Mo 0.00 -3.85 -2.77"}, "saddle of the hop": {"energy_over_the_lowest_site_eV": 0.034, "place": "a short bridge", "nearest_neighbours_A": "1 Mo at 3.10, 1 Mo at 3.21", "height_over_the_clean_slab's_outermost_atom_A": 2.82, "most_displaced_atom_of_the_slab": "Mo, by 0.03 Å", "adatom's_Bader_charge_e": 0.81, "adatom's_Hirshfeld_moment_muB": 0.0, "change_in_the_work_function_eV": -1.17, "adatom's_rough_share_of_the_motion_along_the_path": 0.99, "atoms_around_the_adatom_A": "Na 0.00 0.00 0.00; Mo 0.32 -1.18 -2.84; Mo -0.60 1.40 -2.83; Mo 2.11 1.38 -2.80; Mo -2.40 -1.16 -2.80; Mo 3.03 -1.18 -2.80"}}, "clean_surface": {"work_function_eV": {"r²SCAN+rVV10": 4.75, "PBEsol": 4.72, "RPBE": 4.43}, "top_layer's_d_band_centre_from_the_Fermi_level_eV": {"r²SCAN+rVV10": {"Mo": -0.22}}}, "free_atom": {"moment_muB": {"r²SCAN+rVV10": 1.0, "PBEsol": 1.0, "RPBE": 1.0}}, "run_times": ["r²SCAN+rVV10 relaxation of a bulk metal in the DFT code (1 atoms): 9 s on 8 vCPUs (AMD EPYC).", "r²SCAN+rVV10 relaxation of a clean slab (64 atoms): 388 s on 16 vCPUs (AMD EPYC).", "search for sites and paths on the learned potential PET-MAD-S v1.6.0 (65 atoms): 141 s on 8 vCPUs (Intel Xeon).", "r²SCAN+rVV10 single points that steer the search in the DFT code, 3 runs (65 atoms): 15 to 22 s each on one H100.", "search for sites and paths on the learned potential PET-OMAD-S v1.0.0, corrected to the DFT points so far, 4 runs (65 atoms): 80 to 199 s each on 8 vCPUs (AMD EPYC, Intel Xeon).", "r²SCAN+rVV10 points that settle a minimum, and its search for lower states, in the DFT code (65 atoms): 33 s on one H100.", "r²SCAN+rVV10 points that settle a saddle, and its search for lower states, in the DFT code, 3 runs (65 atoms): 32 to 47 s each on one H100.", "r²SCAN+rVV10 single point of a clean slab, with the search for lower states, in the DFT code (64 atoms): 391 s on 16 vCPUs (AMD EPYC).", "r²SCAN+rVV10 states of a free atom in the DFT code (1 atoms): 26 s on 8 vCPUs (AMD EPYC).", "r²SCAN+rVV10 single points for the adatom's vibrations in the DFT code, 2 runs (65 atoms): 19 to 28 s each on one H100.", "PBEsol relaxation of a bulk metal in the DFT code (1 atoms): 7 s on 8 vCPUs (AMD EPYC).", "PBEsol relaxation of a clean slab, 2 runs (64 atoms): 19 to 195 s each on 16 vCPUs (AMD EPYC).", "PBEsol single point of a clean slab, with the search for lower states, in the DFT code (64 atoms): 199 s on 16 vCPUs (AMD EPYC).", "PBEsol states of a free atom in the DFT code (1 atoms): 9 s on 8 vCPUs (AMD EPYC).", "PBEsol points that settle a minimum, and its search for lower states, in the DFT code (65 atoms): 31 s on one H100.", "PBEsol points that settle a saddle, and its search for lower states, in the DFT code (65 atoms): 31 s on one H100.", "RPBE relaxation of a bulk metal in the DFT code (1 atoms): 7 s on 8 vCPUs (AMD EPYC).", "RPBE relaxation of a clean slab, 2 runs (64 atoms): 21 to 323 s each on 16 vCPUs (AMD EPYC).", "RPBE single point of a clean slab, with the search for lower states, in the DFT code (64 atoms): 215 s on 16 vCPUs (AMD EPYC).", "RPBE states of a free atom in the DFT code (1 atoms): 10 s on 8 vCPUs (AMD EPYC).", "RPBE points that settle a minimum, and its search for lower states, in the DFT code (65 atoms): 25 s on one H100.", "RPBE points that settle a saddle, and its search for lower states, in the DFT code (65 atoms): 28 s on one H100."]}